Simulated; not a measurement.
{"formula": "Ni2Cu2AuZn2", "space_group": "C2/m", "property": "orbital make-up of the electronic states", "method": {"name": "r²SCAN, with Löwdin's projections of the states", "program": "our DFT code", "known_error": "In our tests on 61 crystals, our DFT code and VASP agreed within 0.05 eV on a centre and 1 point on a share nine times in ten, but another choice of orbitals often changes a share by 10 to 60% of itself, and typically moves a centre by 0.1 eV, or by 0.3 for an early metal's d and 0.7 for a metal's p."}, "notes": ["Our DFT code projects the states on free atoms' orbitals, made orthogonal by Löwdin's method, and our own script averages over energy, so counts and shares are approximate.", "A shell's centre is the mean energy of the middle 80% of its filled states, over all its element's atoms, and its marks are the means around their 10% and 90% points. Its count includes its share of the bonds, so a formally empty shell has one too.", "In our tests against measurement (in arXiv:1505.05245 and arXiv:2007.11150), r²SCAN put the d states of Zn and Cd 1.6 to 3.2 eV too high.", "Energies are from the Fermi level, and states are counted down to −12 eV, or −17 for Zn 3d. A shell may have gaps between its marks, so its centre is a mean and needn't be a level. Weight in a distant band can pull a mark far out, and the centre too.", "Densities of states are of both spins, and are converged to about 5%, except beside narrow peaks and in dips. Those at the Fermi level are averaged over about 0.1 eV, so beside a steep edge they take in its tail.", "These states are calculated without spin–orbit coupling, which would split Au 5d."], "caution": "Some of these results are doubtful; see the notes after them.", "structure": {"cell": {"a": 8.114, "b": 3.737, "c": 5.853, "beta": 98.87}, "sites": [["Ni", "4i", 0.2838, 0, 0.8439], ["Cu", "4i", 0.1443, 0, 0.4337], ["Au", "2a", 0, 0, 0], ["Zn", "4i", 0.4183, 0, 0.2843]], "relaxed_in": "r²SCAN", "starting_structure": "a calculated one from the Alexandria database"}, "values": {"filled_shells": {"Ni 3d": {"electrons_per_atom": 9.0, "centre_eV": -1.37, "lower_mark_eV": -3.3, "upper_mark_eV": -0.5}, "Cu 3d": {"electrons_per_atom": 9.8, "centre_eV": -3.13, "lower_mark_eV": -4.4, "upper_mark_eV": -1.9}, "Au 5d": {"electrons_per_atom": 9.7, "centre_eV": -5.33, "lower_mark_eV": -7.0, "upper_mark_eV": -2.7}, "Zn 3d": {"electrons_per_atom": 10.0, "centre_eV": -7.62, "lower_mark_eV": -7.9, "upper_mark_eV": -6.8}}, "states_at_the_fermi_level_per_eV_per_atom": 0.46, "mean_states_per_eV_per_atom_in_ranges_from_the_fermi_level": {"−1.5 to 0 eV": 1.36, "−0.3 to 0 eV": 0.54, "0 to 0.3 eV": 0.43, "0 to 1.5 eV": 0.32}, "shares_at_the_fermi_level_percent": {"Ni 3d": 48, "Cu 3d": 6, "Au 5d": 4, "Zn 3d": 1, "the rest": 41}, "states_at_the_fermi_level_per_eV_per_atom_of_its_element": {"Ni 3d": 0.78, "Cu 3d": 0.1, "Au 5d": 0.14, "Zn 3d": 0.011}}, "ground_state": {"method": "r²SCAN", "program": "our DFT code", "energy_above_hull_meV_per_atom": 88, "magnetic_order": "none"}, "notes_on_the_results": {"notes": ["Within 1.5 eV of the Fermi level the density of states, per eV and atom and averaged over about 0.1 eV, is highest (2.28) at −1.00 eV. It stays above half of that from −1.98 to −0.53 eV, which reaches beyond those 1.5 eV. Within 1.5 eV of the Fermi level it is lowest (0.25) at the upper end of that range.", "The rest of the states lies in shells that aren't named, such as most elements' outer s, or in no orbital, as between the atoms. At the Fermi level it is so large that the named shells are a poor description. Most metals' empty p shells aren't projected on, so their neighbours' counts and shares take in part of that weight."]}, "run_times": {"this_property": ["Our DFT code, r²SCAN single point with density of states (7 atoms, 726 k-points, 4,332-point k-mesh for the density of states): 69 s on 16 vCPUs (Intel Xeon)."]}}